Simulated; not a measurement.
{"title": "On β-ZrF₄(-111), one Zr atom takes 1 OCH₃ in exchange for the surface's halide", "sort": "ligand exchange", "process": "A model of a step in thermal atomic layer etching. Materials and reagents are varied systematically, so this pair needn't be a known or workable etch.", "surface": "β-ZrF₄(-111). The reacting atom is one of the top Zr atoms, chosen for its low coordination. It starts with 6 F as neighbours, of which 1 F is terminal.", "notation": "Each energy is that of its equation's right side less the left, so it's negative where energy is released. What isn't in square brackets is a gas.", "series": [{"series": "On fluorides and fluorinated surfaces, a metal atom takes 1 OCH₃ in exchange for the surface's halide", "what_changes": "the surface", "here": "β-ZrF₄(-111)"}, {"series": "On surfaces of ZrF₄, a metal atom takes 1 OCH₃ in exchange for the surface's halide", "what_changes": "the face or the site", "here": "β-ZrF₄(-111)"}, {"series": "On β-ZrF₄(-111), one Zr atom takes 1 of an anionic ligand in exchange for the surface's halide", "what_changes": "the ligand", "here": "OCH₃"}, {"series": "On β-ZrF₄(-111), one Zr atom takes one OCH₃ after another", "what_changes": "their number", "here": 1}], "method": {"slab": "The slab was cut from the crystal, at r²SCAN+rVV10's lattice, as a stoichiometric and nonpolar one whose ending the learned potential PET-MAD chose. Both its sides were relaxed in r²SCAN+rVV10 before its lowest atoms were held. For this record DFT relaxed all but the 40 held atoms of the slab's 135 (Zr₂₇F₁₀₈), in a periodic cell of 12.59 by 15.35 Å at 112° (1.80 nm²) that is 30 Å high.", "dft": "Plane-wave PAW DFT in our DFT code, with a cutoff of 570 eV (around which the plane waves fade out), the Γ point alone, Gaussian smearing of 0.02 eV and a dipole correction. Each gas is one molecule in a box, at the same cutoff. Structures were converged on r²SCAN+rVV10's own forces, to 0.03 eV/Å unless a doubt says otherwise, by our optimiser, in which a learned potential only chooses the next point. Each energy is then a single point with a search for lower electronic states, magnetic ones included. The values in HSE06-D3(BJ), rev-vdW-DF2, RPBE and ωB97M-V are such single points on r²SCAN+rVV10's structures, and not those methods' own minima or saddles. RPBE has no dispersion term, so can put a state that dispersion binds, as it does a large adsorbed molecule, far too high.", "search": "Each changed surface was searched with the potential PET-MAD-S 1.6, learned from r²SCAN without spin, with D3(BJ) added, in 144 to 480 relaxations from random starts, short hot dynamics, ligands placed anew and hops of anions. Only forms in which every ligand is whole and bonded to the reacting atom, and no other metal atom has moved by over 1.6 Å, were counted. Those counts include a deeper search, from new starts and with more moves of anions, for the surface without its Zr atom and 4 F. The vacancy was also searched without the limit on moves, which gained 0.1 eV at most. Molecules' shapes and spins were searched with the learned potential OrbMol-v2. DFT relaxed the lowest one or few of each, and its own lowest is given. A lower form may exist.", "crystal": "The bulk crystal is ZrF₄ in the space group C2/c, relaxed in r²SCAN+rVV10, with a 3×3×4 mesh of k-points."}, "known_errors": ["This sort missed our check against the temperatures at which chlorosilanes and TiCl₄ begin to etch fluoride powders, which tests only an order. Over 17 cases, the energy of an atom's whole removal from one flat face in r²SCAN+rVV10 put 28 of 38 like pairs (74%) in the measured order, where the mark was 75% and chance gives 50%. Those cases rest on seven slabs, and no other ligand or sort of surface was tested.", "A search with twice the effort and another seed led DFT to a form of one of the changed surfaces over 0.1 eV lower in 11 of 46 repeated cases (by up to 1.33 eV). Those repeats were made without any deeper search. On halides, slabs with 1.5 to 2.1 times the atoms changed 12 cases' energies by 0.076 eV on average (2.1% of their mean size), and by at most 0.22. VASP, on the same structures and where it found the same total moments, changed 26 cases' energies by 0.035 eV on average (1.3% of their mean size), and by at most 0.18. A finer k-mesh changed 24 cases' energies by 0.007 eV on average (0.2% of their mean size), and by at most 0.08.", "With two or more ligands on the atom, one search alone can miss a far lower form. ", "Molecules and crystals passed our check of the changes between like cases, against measured or tabulated enthalpies, which include the vibrations that these energies lack. r²SCAN+rVV10's mean errors, with their shares of the enthalpies' mean size, were 0.17 eV (5%) for 19 sublimations of halides, 0.10 eV (9%) for 13 gaseous dimers and adducts, 0.31 eV (33%) for 9 gas reactions that each exchange two to four F for Cl (half of it from InF₃ alone) and 0.33 eV (35%) for 4 reactions that form gaseous acetylacetonates. In the first two groups its values mostly lie above the enthalpies. On r²SCAN+rVV10's structures the four shares were 4, 8, 50 and 52% in HSE06-D3(BJ); 11, 10, 39 and 46% in rev-vdW-DF2; 43, 42, 41 and 53% in RPBE; 4, 5, 35 and 24% in ωB97M-V.", "Energies are electronic ones, extrapolated to no smearing, with no zero-point, thermal or entropy terms and no spin–orbit coupling. They hold for this slab and coverage, and the slab's size wasn't varied for this case.", "These are differences between minima. No barrier was calculated, nor any decomposition of the ligands, and each gas is the one written molecule, though some would condense or form larger ones."], "values": [{"quantity": "energy to take up the last ligand from its acid", "definition": "[the starting surface] + CH₃OH → [the surface with 1 OCH₃ on its Zr atom and 1 F fewer] + HF", "eV": {"r²SCAN+rVV10": 0.09, "HSE06-D3(BJ)": 0.05, "rev-vdW-DF2": 0.06, "RPBE": 0.2, "ωB97M-V": 0.08}, "agreement": "The 4 methods with dispersion agree on the sign, and span 0.04 eV. RPBE, without dispersion, has the same sign as r²SCAN+rVV10."}, {"quantity": "energy for the atom to leave with its ligands", "definition": "[the surface with 1 OCH₃ on its Zr atom and 1 F fewer] → [the surface without its Zr atom and 4 F] + ZrF₃(OCH₃)", "eV": {"r²SCAN+rVV10": 3.03, "HSE06-D3(BJ)": 2.69, "rev-vdW-DF2": 2.3, "RPBE": 0.74, "ωB97M-V": 3.01}, "agreement": "The 4 methods with dispersion agree on the sign, and span 0.73 eV, or 24% of r²SCAN+rVV10's value. RPBE, without dispersion, has the same sign as r²SCAN+rVV10."}, {"quantity": "energy for the atom to leave as its plain halide", "definition": "[the starting surface] → [the surface without its Zr atom and 4 F] + ZrF₄", "eV": {"r²SCAN+rVV10": 2.75, "HSE06-D3(BJ)": 2.41, "rev-vdW-DF2": 2.02, "RPBE": 0.52, "ωB97M-V": 2.74}, "agreement": "The 4 methods with dispersion agree on the sign, and span 0.73 eV, or 27% of r²SCAN+rVV10's value. RPBE, without dispersion, has the same sign as r²SCAN+rVV10."}, {"quantity": "energy of the whole removal from this site", "definition": "[the starting surface] + CH₃OH → [the surface without its Zr atom and 4 F] + ZrF₃(OCH₃) + HF", "eV": {"r²SCAN+rVV10": 3.12, "HSE06-D3(BJ)": 2.74, "rev-vdW-DF2": 2.37, "RPBE": 0.94, "ωB97M-V": 3.09}, "agreement": "The 4 methods with dispersion agree on the sign, and span 0.75 eV, or 24% of r²SCAN+rVV10's value. RPBE, without dispersion, has the same sign as r²SCAN+rVV10."}, {"quantity": "energy of the whole removal from the bulk crystal", "definition": "[one Zr atom's share of the bulk crystal] + CH₃OH → ZrF₃(OCH₃) + HF", "eV": {"r²SCAN+rVV10": 2.97, "HSE06-D3(BJ)": 2.61, "rev-vdW-DF2": 2.23, "RPBE": 0.79, "ωB97M-V": 2.97}, "agreement": "The 4 methods with dispersion agree on the sign, and span 0.74 eV, or 25% of r²SCAN+rVV10's value. RPBE, without dispersion, has the same sign as r²SCAN+rVV10."}, {"quantity": "energy to take up the last ligand from another reagent", "definition": "[the starting surface] + Si(CH₃)₃(OCH₃) → [the surface with 1 OCH₃ on its Zr atom and 1 F fewer] + SiF(CH₃)₃", "eV": {"r²SCAN+rVV10": -0.45, "HSE06-D3(BJ)": -0.46, "rev-vdW-DF2": -0.44, "RPBE": -0.42, "ωB97M-V": -0.43}, "agreement": "The 4 methods with dispersion agree on the sign, and span 0.03 eV, or 7% of r²SCAN+rVV10's value. RPBE, without dispersion, has the same sign as r²SCAN+rVV10."}, {"quantity": "energy of the whole removal from this site by that reagent", "definition": "[the starting surface] + Si(CH₃)₃(OCH₃) → [the surface without its Zr atom and 4 F] + ZrF₃(OCH₃) + SiF(CH₃)₃", "eV": {"r²SCAN+rVV10": 2.58, "HSE06-D3(BJ)": 2.23, "rev-vdW-DF2": 1.86, "RPBE": 0.33, "ωB97M-V": 2.58}, "agreement": "The 4 methods with dispersion agree on the sign, and span 0.72 eV, or 28% of r²SCAN+rVV10's value. RPBE, without dispersion, has the same sign as r²SCAN+rVV10."}], "states": {"about": "All of these are r²SCAN+rVV10's, unless a key names another method. An atom's number is its place in the cell, and a bonded neighbour is any atom within about 1.3 times the sum of the covalent radii. A slab's gap and edges are those of the whole thin slab at its k-points, surface states and underside included, so they aren't the material's own. Where a molecule has no bound empty level, its LUMO is a state of its box. The dipole is the whole cell's, and is positive where its positive end is on top. Numbers differ from state to state. Positions are those of the reacting atom, its ligands and their bonded neighbours, or of the atoms around a vacancy, with the vacuum along +z.", "each": [{"state": "the starting surface", "formula": "Zr₂₇F₁₀₈", "bonded_neighbours_Å": {"Zr17": "F112 1.88, F49 1.99, F70 2.06, F61 2.09, F73 2.10, F77 2.11"}, "bonds_that_tie_it_to_the_surface_Å": {"Zr17": [1.99, 2.06, 2.09, 2.1, 2.11]}, "bader_charges_e": {"Zr17": 2.89}, "gap_eV": {"r²SCAN+rVV10": 5.53, "HSE06-D3(BJ)": 7.02}, "band_edges_from_the_vacuum_eV": {"r²SCAN+rVV10": {"highest_filled": -10.1, "lowest_empty": -4.57}, "HSE06-D3(BJ)": {"highest_filled": -11.23, "lowest_empty": -4.21}}, "dipole_e_Å": 0.5, "positions_Å": "Zr17 1.14 2.70 14.74; F49 -0.49 1.56 14.67; F61 -0.09 4.36 14.44; F70 2.49 1.14 14.52; F73 2.74 4.02 14.41; F77 0.91 2.79 12.64; F112 1.22 2.90 16.60"}, {"state": "the surface with 1 OCH₃ on its Zr atom and 1 F fewer", "formula": "Zr₂₇CH₃OF₁₀₇", "other_starts_relaxed_by_dft_lie_higher_by_eV": [0.0, 0.14, 0.21], "bonded_neighbours_Å": {"Zr17": "O135 1.87, F49 2.03, F69 2.09, F111 2.11, F72 2.12, F76 2.12"}, "bonds_that_tie_it_to_the_surface_Å": {"Zr17": [2.03, 2.09, 2.11, 2.12, 2.12]}, "ligands'_bonds_to_metal_atoms_Å": ["OCH₃: O135–Zr17 1.87"], "rise_from_its_starting_place_Å": 0.0, "bader_charges_e": {"Zr17": 2.82, "O135": -1.17, "sum over the ligands": -0.5}, "gap_eV": {"r²SCAN+rVV10": 4.48, "HSE06-D3(BJ)": 5.68}, "band_edges_from_the_vacuum_eV": {"r²SCAN+rVV10": {"highest_filled": -8.44, "lowest_empty": -3.96}, "HSE06-D3(BJ)": {"highest_filled": -9.28, "lowest_empty": -3.6}}, "dipole_e_Å": 1.11, "positions_Å": "Zr17 1.13 2.68 14.74; F49 -0.55 1.54 14.65; F69 2.49 1.12 14.51; F72 2.73 4.01 14.38; F76 0.90 2.78 12.63; F111 -0.11 4.36 14.43; O135 1.24 2.89 16.59; C136 1.34 3.25 17.95; H137 1.86 4.20 18.04; H138 0.34 3.33 18.39; H139 1.91 2.48 18.48"}, {"state": "CH₃OH", "formula": "CH₄O", "bonded_neighbours_Å": {"H1": "O2 0.96"}, "bader_charges_e": {"H1": 0.56, "O2": -1.11}}, {"state": "HF", "formula": "HF", "bonded_neighbours_Å": {"H1": "F2 0.92"}, "bader_charges_e": {"H1": 0.72, "F2": -0.72}}, {"state": "the surface without its Zr atom and 4 F", "formula": "Zr₂₆F₁₀₄", "other_starts_relaxed_by_dft_lie_higher_by_eV": [0.15, 0.15, 0.18, 0.33], "bonded_neighbours_Å": {"F58": "Zr11 1.89", "F73": "Zr9 2.07, Zr12 2.27", "F67": "Zr14 1.88", "F107": "Zr10 1.88", "Zr11": "F58 1.89, F71 2.02, F105 2.02, F70 2.05, F44 2.08, F59 2.09", "Zr10": "F107 1.88, F55 2.07, F75 2.08, F56 2.09, F57 2.11, F52 2.13, F110 2.28", "Zr5": "F113 1.87, F95 1.99, F102 2.05, F40 2.07, F38 2.07, F94 2.14", "Zr12": "8 F at 2.07 to 2.27"}, "gap_eV": {"r²SCAN+rVV10": 5.57, "HSE06-D3(BJ)": 7.06}, "dipole_e_Å": 0.59, "positions_Å": "Zr5 -2.68 0.66 13.76; Zr10 4.08 5.87 13.94; Zr11 -1.80 5.21 13.11; Zr12 3.36 3.15 10.77; F58 -1.34 3.99 14.48; F67 3.82 1.12 14.95; F73 1.38 3.25 11.87; F107 3.25 5.22 15.50"}, {"state": "ZrF₃(OCH₃)", "formula": "ZrCH₃OF₃", "bonded_neighbours_Å": {"Zr1": "O5 1.90, F4 1.91, F3 1.91, F2 1.91"}, "bader_charges_e": {"Zr1": 2.71, "F2": -0.71, "F3": -0.7, "F4": -0.7, "O5": -1.23}, "homo_lumo_gap_eV": {"r²SCAN+rVV10": 6.63, "HSE06-D3(BJ)": 7.82}, "positions_Å": "Zr1 7.88 7.59 8.80; F2 6.96 6.05 8.13; F3 7.50 7.82 10.66; F4 9.77 7.37 8.55; O5 7.30 9.13 7.85; C6 6.89 10.28 7.16; H7 7.75 10.81 6.76; H8 6.34 10.94 7.83; H9 6.23 9.99 6.33"}, {"state": "ZrF₄", "formula": "ZrF₄", "bonded_neighbours_Å": {"Zr1": "F5 1.90, F3 1.90, F2 1.90, F4 1.90"}, "bader_charges_e": {"Zr1": 2.75, "F5": -0.69}}, {"state": "Si(CH₃)₃(OCH₃)", "formula": "SiC₄H₁₂O", "bonded_neighbours_Å": {"Si1": "O14 1.65, C6 1.86, C10 1.87, C2 1.87"}, "bader_charges_e": {"Si1": 3.05, "C10": -0.73, "O14": -1.42}}, {"state": "SiF(CH₃)₃", "formula": "SiC₃H₉F", "bonded_neighbours_Å": {"Si1": "F2 1.61, C11 1.86, C3 1.86, C7 1.86"}, "bader_charges_e": {"Si1": 3.06, "F2": -0.88, "C11": -0.75}}]}, "run_times": ["r²SCAN+rVV10 relaxation in our DFT code, with the learned potential PET-MAD choosing the steps, 15 runs (130 to 139 atoms): 48 to 291 s each on 16 vCPUs (AMD EPYC, Intel Xeon).", "r²SCAN+rVV10 single point in our DFT code, with a search for lower electronic states, 15 runs (130 to 139 atoms): 89 to 255 s each on 16 vCPUs (AMD EPYC).", "search for low forms with the learned potential PET-MAD and D3(BJ), 5 runs (130 to 139 atoms): 2,079 to 2,965 s each on 16 vCPUs (AMD EPYC, Intel Xeon).", "search for low forms with the learned potential PET-MAD and D3(BJ) (135 atoms): 2,997 s on 32 vCPUs (AMD EPYC).", "rev-vdW-DF2 single point in our DFT code, with a search for lower electronic states, 4 runs (130 to 139 atoms): 48 to 162 s each on 16 vCPUs (AMD EPYC, Intel Xeon 6975P-C).", "RPBE single point in our DFT code, with a search for lower electronic states, 4 runs (130 to 139 atoms): 39 to 124 s each on 16 vCPUs (AMD EPYC).", "HSE06-D3(BJ) single point in our DFT code, with a search for lower electronic states, 3 runs (130 to 135 atoms): 20 to 23 s each on one H200.", "ωB97M-V single point in our DFT code, with a search for lower electronic states, 2 runs (135 to 139 atoms): 58 to 72 s each on one H100.", "HSE06-D3(BJ) single point in our DFT code, with a search for lower electronic states (139 atoms): 774 s on 16 vCPUs (AMD EPYC).", "a run of our DFT code that needed more memory (139 atoms): 1,072 s on 16 vCPUs (AMD EPYC).", "search for a molecule's low forms with the learned potential OrbMol-v2, 6 runs (2 to 18 atoms): 9 to 34 s each on 8 vCPUs (AMD EPYC, Intel Xeon).", "r²SCAN+rVV10 relaxation of a molecule in our DFT code, with the learned potential OrbMol-v2 choosing the steps, 6 runs (2 to 18 atoms): 12 to 41 s each on 16 vCPUs (AMD EPYC, Intel Xeon).", "r²SCAN+rVV10 single point of a molecule in our DFT code, with a search for lower electronic states, 6 runs (2 to 18 atoms): 32 to 195 s each on 8 vCPUs (AMD EPYC, Intel Xeon).", "rev-vdW-DF2 single point of a molecule in our DFT code, with a search for lower electronic states, 6 runs (2 to 18 atoms): 18 to 96 s each on 8 vCPUs (AMD EPYC, Intel Xeon).", "RPBE single point of a molecule in our DFT code, with a search for lower electronic states, 6 runs (2 to 18 atoms): 9 to 71 s each on 8 vCPUs (AMD EPYC, Intel Xeon).", "HSE06-D3(BJ) single point of a molecule in our DFT code, with a search for lower electronic states, 3 runs (2 to 14 atoms): 19 to 38 s each on 8 vCPUs (AMD EPYC).", "ωB97M-V single point of a molecule in our DFT code, with a search for lower electronic states, 2 runs (2 to 6 atoms): 66 to 80 s each on 8 vCPUs (AMD EPYC).", "ωB97M-V single point in our DFT code, with a search for lower electronic states, 2 runs (130 atoms): 57 to 63 s each on one H200.", "HSE06-D3(BJ) single point of a molecule in our DFT code, with a search for lower electronic states (9 atoms): 92 s on 16 vCPUs (Intel Xeon).", "ωB97M-V single point of a molecule in our DFT code, with a search for lower electronic states (9 atoms): 80 s on 16 vCPUs (AMD EPYC).", "HSE06-D3(BJ) single point of a molecule in our DFT code, with a search for lower electronic states, 2 runs (5 to 18 atoms): 10 to 12 s each on one H200.", "ωB97M-V single point of a molecule in our DFT code, with a search for lower electronic states, 3 runs (5 to 18 atoms): 14 to 20 s each on one H200.", "a run of our DFT code that needed more memory (14 atoms): 55 s on 8 vCPUs (AMD EPYC).", "r²SCAN+rVV10 single point of the bulk crystal in our DFT code, with a search for lower electronic states (30 atoms): 18 s on 16 vCPUs (AMD EPYC).", "rev-vdW-DF2 single point of the bulk crystal in our DFT code, with a search for lower electronic states (30 atoms): 11 s on 16 vCPUs (AMD EPYC).", "RPBE single point of the bulk crystal in our DFT code, with a search for lower electronic states (30 atoms): 10 s on 16 vCPUs (AMD EPYC).", "HSE06-D3(BJ) single point of the bulk crystal in our DFT code, with a search for lower electronic states (30 atoms): 23 s on one H200.", "ωB97M-V single point of the bulk crystal in our DFT code, with a search for lower electronic states (30 atoms): 36 s on one H200."]}